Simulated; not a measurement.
{"formula": "C8H20Cu3N2O14P4", "space_group": "P-1", "property": "phonon spectrum", "method": {"name": "harmonic phonons by finite displacements in r²SCAN+rVV10", "program": "The DFT code for the forces and phonopy 4.13 for the interpolation, with our own scripts for the force constants and sums", "known_error": "In our tests of r²SCAN on magnetic insulators, mostly with a U, the highest optical frequency at Γ, without any longitudinal shift, was typically 1% from the measured one and at worst 35% (17 crystals), and the entropy, which lacks the spins' part, up to 22% too low (4)."}, "notes": ["The force constants are from frozen waves at 8 distinct wavevectors, on a superlattice that is at least 13 Å across.", "The LO–TO splitting is from Born charges and ε∞ found by perturbation theory with PBEsol+U, on the crystal as relaxed in PBEsol+U, with a U of 7 eV on Cu, so the longitudinal modes and the highest frequency are less sure than the rest.", "The optical frequencies at Γ are without the shift of the longitudinal modes.", "The sums over the modes are given whether or not the crystal survives to each temperature, and leave out anharmonicity, thermal expansion and the spins' part.", "The forces are those of its calculated ferrimagnetic order at 0 K.", "An instability between the calculated wavevectors could be missed, as could a weak one to a uniform strain.", "The Debye temperature is that of a Debye spectrum with the same mean frequency, and can lie far from the usual one, which rests on the sound waves.", "The dispersion's lines are in the reciprocal axes of the conventional cell, and run from Γ up to the wave that doubles the primitive cell. A point with * is interpolated, which is least sure for the lowest branches, and can make a real mode imaginary. At ζ = 0 the longitudinal modes have their shift for that direction. Only the lowest and the highest modes are listed, and … stands for the rest.", "Wavevectors q are in the reciprocal axes of the conventional cell.", "The remaining notes are on the crystal's structure and ground state.", "r²SCAN binds monovalent Cu in oxides too weakly against divalent Cu and the metal, by about 0.1 eV for each Cu atom in our test against measurement. So it makes Cu₂O unstable against CuO and Cu, though the real one is stable.", "Without a U, the gap in r²SCAN+rVV10 of a compound with moments on an open d shell can be several times too narrow.", "r²SCAN+rVV10 can choose the wrong magnetic order, or give one to a crystal that really has none."], "caution": "The crystal's structure or ground state is in some doubt; see the notes after the results.", "structure": {"cell": {"a": 6.958, "b": 8.062, "c": 9.111, "alpha": 112.83, "beta": 90.88, "gamma": 93.3}, "sites": [["N", "2i", 0.3491, 0.6151, 0.0722], ["H", "2i", 0.1697, 0.4236, 0.8889], ["H", "2i", 0.1924, 0.4357, 0.582], ["H", "2i", 0.2707, 0.7258, 0.0811], ["H", "2i", 0.2958, 0.572, 0.159], ["H", "2i", 0.3568, 0.5359, 0.8253], ["H", "2i", 0.4006, 0.2495, 0.965], ["H", "2i", 0.4333, 0.2219, 0.7636], ["H", "2i", 0.4808, 0.1776, 0.2142], ["H", "2i", 0.4662, 0.839, 0.6016], ["H", "2i", 0.5217, 0.3772, 0.3895], ["Cu", "1a", 0, 0, 0], ["Cu", "2i", 0.1467, 0.7667, 0.5001], ["C", "2i", 0.2473, 0.2333, 0.3789], ["C", "2i", 0.321, 0.4727, 0.9087], ["C", "2i", 0.4448, 0.3178, 0.8871], ["C", "2i", 0.4593, 0.2385, 0.3422], ["P", "2i", 0.1037, 0.3521, 0.2843], ["P", "2i", 0.1422, 1, 0.3042], ["O", "2i", 0.0719, 0.9893, 0.6626], ["O", "2i", 0.1011, 0.2495, 0.1041], ["O", "2i", 0.0964, 0.6405, 0.6443], ["O", "2i", 0.1739, 0.9221, 0.1228], ["O", "2i", 0.2018, 0.5413, 0.3257], ["O", "2i", 0.221, 0.3079, 0.5477], ["O", "2i", 0.2544, 0.8928, 0.3776]], "relaxed_in": "r²SCAN+rVV10", "starting_structure": "a measured one from the Crystallography Open Database"}, "values": {"has_imaginary_modes": false, "highest_frequency_cm-1": 3313, "optical_frequencies_at_gamma_cm-1": [67, 76, 85, 97, 98, 102, 111, 117, 121, 127, 132, 146, 147, 150, 152, 159, 170, 181, 182, 203, 214, 217, 228, 229, 239, 240, 247, 248, 252, 254, 258, 259, 277, 287, 299, 308, 318, 322, 334, 346, 356, 364, 378, 389, 392, 396, 420, 422, 426, 449, 453, 464, 465, 468, 481, 500, 513, 543, 549, 553, 564, 566, 585, 601, 621, 622, 664, 671, 765, 775, 815, 816, 825, 834, 878, 892, 907, 908, 937, 941, 944, 980, 983, 988, 1018, 1029, 1029, 1044, 1046, 1052, 1068, 1073, 1087, 1090, 1095, 1096, 1099, 1123, 1124, 1127, 1145, 1164, 1166, 1171, 1226, 1227, 1328, 1332, 1337, 1351, 1363, 1368, 1394, 1416, 1427, 1429, 1459, 1463, 1465, 1468, 1473, 1479, 1479, 1483, 1487, 1495, 1513, 1519, 1674, 1677, 2877, 2897, 3004, 3004, 3014, 3025, 3060, 3066, 3070, 3073, 3082, 3082, 3112, 3115, 3125, 3126, 3136, 3137, 3275, 3288], "highest_longitudinal_frequency_at_gamma_cm-1": 3313, "frequencies_at_zone_boundary_cm-1": {"q = (1/2, 0, 0)": [36, 43, 67, 68, 73, 94, 97, 98, 105, 111, 114, 120, 127, 131, 140, 148, 150, 157, 165, 170, 181, 183, 202, 209, 216, 228, 229, 238, 238, 252, 252, 254, 256, 260, 263, 279, 282, 302, 303, 312, 327, 337, 343, 355, 366, 378, 389, 394, 398, 419, 423, 426, 450, 451, 459, 467, 468, 480, 508, 509, 544, 553, 558, 564, 564, 588, 597, 620, 626, 661, 671, 775, 783, 812, 813, 823, 834, 879, 892, 906, 908, 937, 941, 944, 979, 988, 993, 1016, 1032, 1032, 1047, 1048, 1049, 1069, 1074, 1087, 1089, 1093, 1096, 1100, 1124, 1124, 1128, 1160, 1164, 1165, 1172, 1228, 1230, 1328, 1329, 1337, 1350, 1362, 1368, 1394, 1417, 1428, 1429, 1459, 1463, 1465, 1468, 1471, 1479, 1480, 1483, 1488, 1495, 1511, 1520, 1675, 1678, 2889, 2894, 3004, 3004, 3020, 3025, 3060, 3066, 3070, 3074, 3082, 3082, 3112, 3115, 3125, 3126, 3136, 3137, 3277, 3286], "q = (0, 1/2, 1/2)": [38, 58, 65, 77, 78, 84, 94, 104, 105, 113, 115, 123, 125, 126, 131, 140, 159, 165, 167, 171, 172, 181, 208, 210, 218, 223, 235, 241, 248, 248, 251, 252, 260, 264, 265, 273, 284, 292, 317, 321, 326, 333, 352, 356, 361, 376, 379, 393, 396, 416, 420, 428, 437, 449, 468, 468, 472, 480, 507, 512, 541, 549, 568, 570, 570, 600, 602, 614, 617, 664, 669, 764, 775, 819, 819, 824, 834, 878, 892, 906, 908, 935, 943, 950, 979, 985, 987, 1018, 1032, 1034, 1044, 1050, 1065, 1077, 1086, 1089, 1091, 1095, 1097, 1099, 1121, 1123, 1127, 1148, 1165, 1165, 1170, 1226, 1226, 1328, 1332, 1336, 1351, 1363, 1368, 1394, 1416, 1426, 1432, 1459, 1463, 1465, 1471, 1473, 1476, 1480, 1481, 1490, 1494, 1513, 1520, 1674, 1677, 2892, 2895, 3004, 3004, 3025, 3025, 3060, 3066, 3070, 3073, 3082, 3082, 3112, 3115, 3125, 3126, 3136, 3136, 3276, 3294], "q = (1/2, 0, 1/2)": [38, 44, 44, 71, 83, 87, 95, 100, 107, 113, 116, 120, 122, 126, 129, 139, 147, 156, 159, 168, 178, 185, 206, 208, 219, 233, 234, 244, 245, 248, 256, 260, 263, 266, 268, 272, 288, 302, 306, 312, 326, 328, 333, 340, 365, 369, 391, 391, 407, 412, 420, 432, 453, 457, 461, 468, 472, 484, 505, 512, 544, 549, 558, 561, 573, 585, 597, 616, 627, 661, 672, 775, 780, 811, 813, 823, 834, 879, 892, 906, 908, 937, 939, 946, 980, 981, 996, 1018, 1030, 1033, 1047, 1049, 1054, 1073, 1083, 1086, 1095, 1096, 1098, 1107, 1118, 1124, 1125, 1157, 1164, 1165, 1170, 1227, 1229, 1328, 1331, 1337, 1350, 1361, 1368, 1394, 1419, 1427, 1428, 1460, 1466, 1467, 1469, 1470, 1477, 1479, 1483, 1487, 1495, 1511, 1520, 1675, 1678, 2885, 2894, 3004, 3004, 3014, 3030, 3060, 3066, 3070, 3073, 3082, 3083, 3112, 3115, 3125, 3126, 3136, 3137, 3277, 3287], "q = (1/2, 1/2, 0)": [45, 61, 71, 76, 83, 90, 99, 102, 104, 114, 116, 122, 126, 138, 140, 147, 155, 159, 161, 168, 169, 179, 209, 212, 218, 225, 239, 240, 240, 245, 255, 260, 263, 265, 267, 272, 277, 295, 318, 321, 330, 336, 343, 350, 358, 363, 386, 391, 398, 418, 422, 426, 442, 452, 463, 468, 470, 477, 501, 515, 547, 550, 562, 564, 580, 591, 604, 609, 621, 662, 666, 774, 781, 814, 815, 823, 834, 879, 892, 906, 908, 935, 945, 949, 978, 986, 991, 1016, 1029, 1035, 1039, 1050, 1073, 1077, 1083, 1090, 1091, 1095, 1097, 1100, 1113, 1123, 1126, 1152, 1164, 1164, 1170, 1228, 1229, 1328, 1330, 1337, 1350, 1362, 1367, 1394, 1419, 1426, 1428, 1459, 1465, 1466, 1469, 1471, 1477, 1480, 1483, 1490, 1494, 1510, 1520, 1675, 1678, 2878, 2909, 3004, 3005, 3016, 3025, 3060, 3066, 3070, 3073, 3082, 3083, 3112, 3115, 3125, 3126, 3136, 3137, 3278, 3292], "q = (0, 0, 1/2)": [45, 48, 49, 65, 79, 84, 91, 99, 102, 105, 115, 115, 119, 122, 135, 138, 145, 151, 164, 168, 176, 187, 199, 212, 217, 234, 238, 241, 248, 249, 256, 258, 264, 265, 267, 277, 290, 299, 311, 317, 322, 330, 332, 342, 367, 368, 389, 395, 409, 413, 421, 432, 454, 457, 459, 468, 476, 478, 510, 510, 541, 544, 559, 560, 576, 585, 599, 618, 624, 664, 677, 764, 775, 815, 818, 823, 834, 878, 892, 907, 908, 937, 940, 946, 981, 985, 987, 1019, 1030, 1035, 1044, 1052, 1052, 1073, 1086, 1091, 1092, 1098, 1099, 1118, 1120, 1124, 1128, 1146, 1165, 1165, 1172, 1225, 1227, 1328, 1332, 1336, 1351, 1362, 1369, 1394, 1418, 1426, 1431, 1460, 1466, 1466, 1469, 1471, 1476, 1480, 1482, 1487, 1495, 1513, 1520, 1676, 1677, 2878, 2897, 3004, 3004, 3024, 3025, 3060, 3066, 3070, 3074, 3082, 3083, 3112, 3115, 3125, 3126, 3136, 3137, 3275, 3291], "q = (0, 1/2, 0)": [48, 51, 52, 64, 83, 89, 99, 99, 109, 113, 113, 122, 136, 137, 140, 144, 150, 159, 162, 167, 167, 177, 210, 211, 218, 223, 234, 238, 240, 252, 252, 262, 264, 265, 268, 276, 278, 295, 314, 322, 330, 333, 346, 353, 359, 365, 386, 392, 398, 420, 424, 426, 441, 455, 461, 464, 468, 485, 506, 510, 543, 546, 563, 571, 572, 602, 609, 609, 621, 665, 667, 764, 775, 817, 818, 825, 834, 878, 892, 906, 908, 936, 943, 952, 981, 983, 987, 1020, 1025, 1035, 1036, 1051, 1072, 1081, 1082, 1089, 1091, 1093, 1098, 1103, 1117, 1123, 1126, 1149, 1165, 1165, 1171, 1225, 1227, 1328, 1332, 1337, 1351, 1363, 1368, 1394, 1417, 1425, 1429, 1459, 1466, 1466, 1469, 1471, 1477, 1479, 1483, 1490, 1494, 1513, 1520, 1674, 1677, 2891, 2901, 3004, 3005, 3015, 3025, 3060, 3066, 3070, 3073, 3082, 3083, 3112, 3115, 3125, 3126, 3136, 3137, 3276, 3301], "q = (1/2, 1/2, 1/2)": [51, 59, 68, 78, 84, 92, 97, 98, 106, 115, 116, 123, 127, 128, 144, 145, 154, 158, 162, 168, 173, 182, 207, 210, 218, 223, 238, 239, 246, 248, 255, 258, 258, 264, 269, 272, 283, 284, 316, 324, 325, 332, 352, 352, 364, 375, 382, 391, 396, 413, 420, 428, 434, 449, 460, 469, 476, 479, 511, 513, 545, 554, 563, 567, 576, 588, 603, 615, 615, 661, 666, 774, 780, 813, 817, 823, 834, 879, 892, 906, 908, 935, 946, 947, 984, 985, 988, 1018, 1032, 1034, 1040, 1050, 1068, 1073, 1084, 1087, 1090, 1094, 1099, 1100, 1117, 1123, 1126, 1151, 1164, 1164, 1170, 1227, 1230, 1328, 1329, 1336, 1351, 1362, 1367, 1394, 1419, 1427, 1430, 1460, 1463, 1465, 1471, 1472, 1477, 1481, 1482, 1490, 1494, 1511, 1520, 1675, 1678, 2878, 2907, 3004, 3004, 3014, 3028, 3060, 3066, 3070, 3073, 3082, 3082, 3112, 3115, 3125, 3126, 3136, 3136, 3278, 3288]}, "dispersion_cm-1": {"(ζ, 0, 0)": {"ζ = 0": [0, 0, 0, 73, 76, 85, 97, 98, 102, 111, 117, 121, 132, 132, 146, 147, 150, "…", 3126, 3136, 3137, 3275, 3290], "ζ = 1/4*": [24, 29, 45, 70, 76, 89, 95, 98, 105, 111, 116, 119, 129, 132, 144, "…", 3126, 3136, 3137, 3276, 3288], "ζ = 1/2": [36, 43, 67, 68, 73, 94, 97, 98, 105, 111, 114, 120, 127, 131, 140, "…", 3126, 3136, 3137, 3277, 3286]}, "(0, ζ, 0)": {"ζ = 0": [0, 0, 0, 68, 76, 85, 97, 98, 102, 111, 117, 125, 129, 132, 146, 148, 150, "…", 3126, 3136, 3137, 3275, 3309], "ζ = 1/4*": [26, 34, 65, 69, 80, 84, 92, 100, 108, 109, 114, 120, 130, 131, 139, "…", 3126, 3136, 3137, 3275, 3305], "ζ = 1/2": [48, 51, 52, 64, 83, 89, 99, 99, 109, 113, 113, 122, 136, 137, 140, "…", 3126, 3136, 3137, 3276, 3301]}, "(0, 0, ζ)": {"ζ = 0": [0, 0, 0, 68, 76, 85, 97, 98, 102, 111, 117, 122, 127, 132, 146, 148, 150, "…", 3126, 3136, 3137, 3275, 3293], "ζ = 1/4*": [24, 30, 43, 66, 76, 84, 94, 99, 105, 109, 112, 117, 119, 129, 144, "…", 3126, 3136, 3137, 3275, 3292], "ζ = 1/2": [45, 48, 49, 65, 79, 84, 91, 99, 102, 105, 115, 115, 119, 122, 135, "…", 3126, 3136, 3137, 3275, 3291]}}, "density_of_states": {"bin_width_cm-1": 200, "percent_of_modes": [14, 17, 12, 4, 9, 13, 6, 10, 1, 0, 0, 0, 0, 0, 1, 10, 1]}, "mean_frequency_cm-1": 1027, "mean_frequency_by_element_cm-1": {"N": 791, "H": 1707, "Cu": 210, "C": 819, "P": 612, "O": 501}, "debye_temperature_of_the_mean_frequency_K": 1970, "widest_gap_cm-1": 1199, "branch_groups": [{"branches": 22, "range_cm-1": [0, 187], "kinetic_energy_percent": {"O": 31, "Cu": 23, "C": 22}}, {"branches": 36, "range_cm-1": [199, 485], "kinetic_energy_percent": {"O": 52, "H": 15, "C": 11}}, {"branches": 2, "range_cm-1": [500, 515], "kinetic_energy_percent": {"O": 63, "C": 17, "P": 11}}, {"branches": 9, "range_cm-1": [541, 627], "kinetic_energy_percent": {"O": 58, "P": 16, "C": 11, "H": 11}}, {"branches": 2, "range_cm-1": [660, 678], "kinetic_energy_percent": {"O": 42, "P": 41, "C": 10}}, {"branches": 2, "range_cm-1": [764, 783], "kinetic_energy_percent": {"H": 86}}, {"branches": 3, "range_cm-1": [811, 825], "kinetic_energy_percent": {"C": 47, "H": 34}}, {"branches": 1, "range_cm-1": [834, 834], "kinetic_energy_percent": {"H": 47, "C": 37, "N": 15}}, {"branches": 1, "range_cm-1": [878, 879], "kinetic_energy_percent": {"C": 38, "N": 31, "H": 31}}, {"branches": 1, "range_cm-1": [892, 892], "kinetic_energy_percent": {"C": 42, "H": 35, "N": 22}}, {"branches": 2, "range_cm-1": [906, 908], "kinetic_energy_percent": {"O": 35, "C": 33, "H": 32}}, {"branches": 3, "range_cm-1": [935, 952], "kinetic_energy_percent": {"O": 56, "H": 25}}, {"branches": 3, "range_cm-1": [978, 997], "kinetic_energy_percent": {"O": 47, "H": 28, "P": 14}}, {"branches": 16, "range_cm-1": [1016, 1128], "kinetic_energy_percent": {"O": 27, "C": 27, "H": 22, "P": 18}}, {"branches": 4, "range_cm-1": [1145, 1173], "kinetic_energy_percent": {"H": 37, "C": 34, "O": 16, "P": 12}}, {"branches": 2, "range_cm-1": [1225, 1230], "kinetic_energy_percent": {"H": 70, "C": 23}}, {"branches": 3, "range_cm-1": [1328, 1337], "kinetic_energy_percent": {"H": 80, "C": 13}}, {"branches": 1, "range_cm-1": [1350, 1351], "kinetic_energy_percent": {"H": 83, "C": 15}}, {"branches": 2, "range_cm-1": [1361, 1369], "kinetic_energy_percent": {"H": 81, "C": 18}}, {"branches": 1, "range_cm-1": [1393, 1394], "kinetic_energy_percent": {"H": 71, "C": 26}}, {"branches": 3, "range_cm-1": [1416, 1432], "kinetic_energy_percent": {"H": 80, "C": 16}}, {"branches": 10, "range_cm-1": [1459, 1495], "kinetic_energy_percent": {"H": 93}}, {"branches": 2, "range_cm-1": [1510, 1521], "kinetic_energy_percent": {"H": 79, "N": 15}}, {"branches": 2, "range_cm-1": [1674, 1678], "kinetic_energy_percent": {"H": 95}}, {"branches": 2, "range_cm-1": [2877, 2913], "kinetic_energy_percent": {"H": 92}}, {"branches": 2, "range_cm-1": [3004, 3005], "kinetic_energy_percent": {"H": 97}}, {"branches": 2, "range_cm-1": [3014, 3039], "kinetic_energy_percent": {"H": 93}}, {"branches": 4, "range_cm-1": [3060, 3075], "kinetic_energy_percent": {"H": 94}}, {"branches": 2, "range_cm-1": [3082, 3083], "kinetic_energy_percent": {"H": 91}}, {"branches": 2, "range_cm-1": [3112, 3115], "kinetic_energy_percent": {"H": 91}}, {"branches": 2, "range_cm-1": [3125, 3126], "kinetic_energy_percent": {"H": 90}}, {"branches": 2, "range_cm-1": [3136, 3137], "kinetic_energy_percent": {"H": 90}}, {"branches": 1, "range_cm-1": [3275, 3278], "kinetic_energy_percent": {"H": 94}}, {"branches": 1, "range_cm-1": [3286, 3313], "kinetic_energy_percent": {"H": 94}}], "zero_point_energy_meV_per_atom": 190.9, "vibrational_free_energy_meV_per_atom": {"50 K": 191, "100 K": 190, "200 K": 185, "298 K": 176, "600 K": 126, "1000 K": 22}, "vibrational_entropy_J_per_K_mol_atoms": {"50 K": 0.9, "100 K": 2.9, "200 K": 7.1, "298 K": 10.8, "600 K": 20.3, "1000 K": 29.6}, "isochoric_heat_capacity_J_per_K_mol_atoms": {"50 K": 1.7, "100 K": 4.2, "200 K": 8.0, "298 K": 10.7, "600 K": 16.5, "1000 K": 20.1}, "isochoric_specific_heat_at_298_K_J_per_g_K": 0.801, "mean_on_site_force_constant_N_per_m": {"N": 894, "H": 232, "Cu": 229, "C": 779, "P": 933, "O": 356}, "rms_displacement_along_one_axis_at_298_K_Å": {"N": 0.137, "H": 0.206, "Cu": 0.103, "C": 0.138, "P": 0.098, "O": 0.121}, "rms_displacement_along_one_axis_at_0_K_Å": {"N": 0.065, "H": 0.14, "Cu": 0.044, "C": 0.068, "P": 0.044, "O": 0.062}, "rms_displacement_by_axis_at_298_K_Å": {"N": {"a": 0.153, "b": 0.117, "c": 0.131}, "H": {"a": 0.2, "b": 0.2, "c": 0.219}, "Cu": {"a": 0.116, "b": 0.085, "c": 0.105}, "C": {"a": 0.138, "b": 0.128, "c": 0.15}, "P": {"a": 0.112, "b": 0.077, "c": 0.101}, "O": {"a": 0.139, "b": 0.101, "c": 0.12}}}, "ground_state": {"method": "r²SCAN+rVV10", "program": "dft", "energy_above_hull_meV_per_atom": 164, "magnetic_order": "ferrimagnetic", "kind_of_order_is_decided_in_this_method": false}, "notes_on_the_results": {"notes": ["The zone's boundary is listed only where a wave doubles the cell. The softest mode there has 36% of its kinetic energy on O, 32% on Cu and 20% on P, and moves the atoms mostly along c.", "The remaining notes are on the crystal's structure and ground state.", "The magnetic order is undecided, since the lowest states are too close to rank with confidence."]}, "run_times": {"this_property": ["r²SCAN+rVV10 single point, 703 runs (spin-polarised): from 25 s (51 atoms, 64 k-points) to 4.0 min (102 atoms, 32 k-points) on 16 vCPUs, summing to 14 h.", "PBEsol+U single point, 2 runs (51 atoms, 24 k-points, spin-polarised): 11 to 29 s each on 16 vCPUs.", "PBEsol+U search for the lowest filling of the orbitals (51 atoms, 8 k-points, spin-polarised, light settings): 67 s on 4 vCPUs (Intel Xeon).", "PBEsol+U relaxation, 2 runs (51 atoms, spin-polarised): 36 s (24 k-points, 12 steps) and 39 s (96 k-points, 2 steps) on 16 vCPUs (AMD EPYC).", "PBEsol+U single point with band energies, 3 runs (51 atoms, 96 k-points, spin-polarised): from 34 s (bands at 46 k-points) to 58 s (bands at 109 k-points) on 16 vCPUs (AMD EPYC), summing to 2.3 min.", "PBEsol+U DFPT permittivity and Born charges with their ground state (51 atoms, 36 k-points, further k-points of its own for the field's response, spin-polarised): 2.7 min on 16 vCPUs (Intel Xeon).", "phonopy, phonon spectrum and thermal properties from given force constants (51 atoms): 27 s on 4 vCPUs (AMD EPYC).", "phonopy, phonon density of states from given force constants (51 atoms): 9 s on 4 vCPUs (AMD EPYC).", "phonopy, phonon dispersion from given force constants (51 atoms): 3 s on 4 vCPUs (AMD EPYC).", "Together these used 231 vCPU-hours."]}}